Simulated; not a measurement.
{"formula": "CsNa4Br5", "space_group": "C2/m", "property": "electric field gradients and quadrupole couplings", "method": {"name": "r²SCAN+rVV10", "program": "dft", "known_error": "In our tests on 74 crystals, 83 quadrupole couplings of various elements lay typically 10% from the measured ones, and within 25% four times in five, though small ones can be far off."}, "notes": ["The gradients are for atoms at rest. Vzz is the tensor's principal value of largest size. A coupling is the size of eQVzz/h, for the isotope's tabulated quadrupole moment Q (Stone, IAEA, INDC(NDS)-0833, 2021). A site's number counts its element's sites in the structure's order.", "The remaining notes are on the crystal's structure and ground state.", "The gap of a halide in r²SCAN+rVV10 is typically 25 to 35% too narrow, by our tests."], "caution": "Some of these results are doubtful; see the notes after them.", "structure": {"cell": {"a": 14.057, "b": 4.269, "c": 11.438, "beta": 118.1}, "sites": [["Cs", "2a", 0, 0, 0], ["Na", "4i", 0.1878, 0, 0.7551], ["Na", "4i", 0.4039, 0, 0.5951], ["Br", "2c", 0, 0, 0.5], ["Br", "4i", 0.2074, 0, 0.3288], ["Br", "4i", 0.3903, 0, 0.1462]], "relaxed_in": "r²SCAN+rVV10", "starting_structure": "a calculated one from the Alexandria database"}, "values": {"sites": {"Cs": {"Vzz_1e21_V_per_m2": -9.85, "asymmetry": 0.57, "isotope": "133Cs", "quadrupole_coupling_size_MHz": 0.817, "highest_NQR_line_MHz": 0.169}, "Na1": {"Vzz_1e21_V_per_m2": 0.73, "asymmetry": 0.29, "isotope": "23Na", "quadrupole_coupling_size_MHz": 1.84, "highest_NQR_line_MHz": 0.932}, "Na2": {"Vzz_1e21_V_per_m2": -0.138, "asymmetry": 0.84, "isotope": "23Na", "quadrupole_coupling_size_MHz": 0.346, "highest_NQR_line_MHz": 0.193}, "Br1": {"Vzz_1e21_V_per_m2": -0.8, "asymmetry": 0.93, "Vzz_axis": "at 13° to its shortest bond (to Na)", "isotope": "79Br", "quadrupole_coupling_size_MHz": 5.97, "highest_NQR_line_MHz": 3.38}, "Br2": {"Vzz_1e21_V_per_m2": 2.86, "asymmetry": 0.67, "Vzz_axis": "along b", "isotope": "79Br", "quadrupole_coupling_size_MHz": 21.3, "highest_NQR_line_MHz": 11.4}, "Br3": {"Vzz_1e21_V_per_m2": -1.58, "asymmetry": 0.71, "Vzz_axis": "along b", "isotope": "79Br", "quadrupole_coupling_size_MHz": 11.8, "highest_NQR_line_MHz": 6.39}}}, "ground_state": {"method": "r²SCAN+rVV10", "program": "dft", "energy_above_hull_meV_per_atom": 54, "magnetic_order": "none"}, "notes_on_the_results": {"notes": ["By Löwdin's projections, Br1's p orbital along the axis of Vzz holds 1.92 electrons, and the two across it 1.92 each on average; Br2's p orbital along the axis of Vzz holds 1.90 electrons, and the two across it 1.90 each on average; Br3's p orbital along the axis of Vzz holds 1.88 electrons, and the two across it 1.88 each on average. These counts move charge from anions to cations, so they compare only between sites with like neighbours, and to about 0.03 electron. In our tests an imbalance of under 0.2 electron followed the gradient poorly.", "Where the asymmetry is near 1, Vzz's sign and axis say little."]}, "run_times": {"this_property": ["r²SCAN+rVV10 single point with electric field gradients (10 atoms, 135 k-points): 8 s on 16 vCPUs (Intel Xeon).", "r²SCAN+rVV10 single point (10 atoms, 135 k-points): 10 s on 16 vCPUs (Intel Xeon).", "Together these used 4.8 vCPU-minutes."]}}